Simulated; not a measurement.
{"formula": "HfZr2Ni4Si4", "space_group": "Immm", "property": "Bader charges", "method": {"name": "r²SCAN, with Bader's analysis of the density", "program": "our DFT code", "known_error": "In our tests on over 100 crystals, our DFT code's and VASP's mean charges of an element differed by 0.01 e in the median, and by about 0.3 e at most, in perchlorates, where our DFT code's match a calculation with all the electrons."}, "notes": ["Sites are numbered by element in the order of the structure's list, and are given only where an element's atoms differ by 0.05 e or more.", "A Bader charge is not an oxidation state: in a salt it's usually smaller, and in an alloy it also counts how the atoms share the space.", "Our own script averages the atoms' charges, and gives any maximum of the density on a bond between two like atoms of a non-metal or metalloid to those atoms.", "Electrons between the atoms, as in an electride, count as an atom's unless the density has a maximum there.", "The values leave out spin–orbit coupling."], "structure": {"cell": {"a": 3.853, "b": 6.34, "c": 12.659}, "sites": [["Hf", "2a", 0, 0, 0], ["Zr", "4j", 0.5, 0, 0.3734], ["Ni", "8l", 0, 0.3015, 0.3237], ["Si", "4h", 0, 0.1958, 0.5], ["Si", "4i", 0, 0, 0.2135]], "relaxed_in": "r²SCAN", "starting_structure": "a calculated one from the Open Quantum Materials Database"}, "values": {"mean_charges_e": {"Hf": 1.56, "Zr": 1.64, "Ni": -0.59, "Si": -0.62}, "charges_of_unlike_sites_e": {"Si1": -1.0, "Si2": -0.24}, "mean_basin_volumes_Å3": {"Hf": 14.1, "Zr": 12.8, "Ni": 12.9, "Si": 15.8}}, "ground_state": {"method": "r²SCAN", "program": "our DFT code", "energy_above_hull_meV_per_atom": 23, "magnetic_order": "none"}, "run_times": {"this_property": ["Our DFT code, r²SCAN single point with Bader charges (11 atoms, 648 k-points): 51 s on 4 vCPUs (AMD EPYC)."]}}